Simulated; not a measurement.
{"formula": "Tl2TcCl6", "space_group": "Fm-3m", "property": "relaxed structure and formation energy", "method": {"name": "r²SCAN+rVV10", "program": "our DFT code"}, "notes": ["A learned potential took the relaxation's first steps, and DFT finished it. No distortion of lower symmetry was looked for, except any that an order of spins or orbitals brings, so the crystal may be unstable against one.", "The values with spin–orbit coupling rest on a further run, with no atom moved and the spins started along c. All the others leave it out. In our tests on six compounds, our DFT code and VASP differed by 0.01 eV per atom on average in the coupling's effect on the formation energy.", "The hull is built from a list of measured and predicted phases of these elements, in the same method. Most of those were relaxed by a learned potential and then loosely by DFT, which in a few left the potential's cell as it was.", "In our tests the cohesive energies of 22 transition metals missed by 0.4 eV per atom on average, and a compound carries its elements' errors in proportion.", "Without spin–orbit coupling, which lowers free atoms of Tl, Pb, Bi and Po, the cohesive energy is too high.", "The density takes Tc's mass number as 98.", "The formation energy is relative to hcp Tl, hcp Tc and Cl₂ molecules.", "Our list of phases has no other structure of this formula, so none was compared.", "Technetium has no stable isotope, so this crystal is radioactive.", "Its gap is called direct or indirect in the zone of the magnetic cell, which is twice as large as the crystal's primitive cell and folds its bands.", "Without a U, the gap in r²SCAN+rVV10 of a compound with moments on an open d shell can be several times too narrow.", "r²SCAN+rVV10 can choose the wrong magnetic order, or give one to a crystal that really has none."], "structure": {"cell": {"a": 9.726}, "sites": [["Tl", "8c", 0.25, 0.25, 0.25], ["Tc", "4a", 0, 0, 0], ["Cl", "24e", 0.2421, 0, 0]], "relaxed_in": "r²SCAN+rVV10", "before_relaxation": {"source": "a calculated one, made by putting other elements into a structure from the Materials Project or the Crystallography Open Database and relaxing it with the learned potential PET-OMat", "space_group": "Fm-3m", "cell": {"a": 10.092}, "sites": [["Tl", "8c", 0.25, 0.25, 0.25], ["Tc", "4a", 0, 0, 0], ["Cl", "24e", 0.2343, 0, 0]]}}, "values": {"formation_energy_eV_per_atom": -1.236, "energy_above_hull_meV_per_atom": 0, "cohesive_energy_eV_per_atom": 3.37, "band_gap_eV": 1.76, "gap_is_direct": false, "least_direct_gap_eV": 2.08, "density_g_per_cm3": 5.19, "volume_Å3_per_atom": 25.56, "magnetic_order": "antiferromagnetic", "kind_of_order_is_decided_in_this_method": true, "net_moment_μB_per_formula_unit": 0.0, "formation_energy_with_spin_orbit_eV_per_atom": -1.193, "band_gap_with_spin_orbit_eV": 1.71, "dimensions_of_bonding": 3, "is_polar": false, "nearest_neighbours_Å": {"Tc–Cl": 2.35, "Tl–Cl": 3.44}, "neighbours": {"Tl": "12 Cl at 3.44 Å [TlCl₁₂ cuboctahedron]", "Tc": "6 Cl at 2.35 Å [TcCl₆ octahedron]", "Cl": "1 Tc at 2.35 Å and 4 Tl at 3.44 Å"}, "lowest_mixture_of_other_formulas": [{"formula": "TcCl4", "space_group": "Pbca", "share_of_atoms": 0.556, "formation_energy_eV_per_atom": -1.039, "structure_is_from": "the Materials Project"}, {"formula": "TlCl", "space_group": "Pm-3m", "share_of_atoms": 0.444, "formation_energy_eV_per_atom": -1.214, "structure_is_from": "the Materials Project"}], "energy_above_that_mixture_meV_per_atom": -119}, "notes_on_the_results": {"notes": ["Through its 12 Cl, Tl shares faces with 6 Tl and 4 Tc, and corners with 12 Tl. Through its 6 Cl, Tc shares faces with 8 Tl.", "The relaxed crystal is itself among the listed phases, one from Alexandria."], "on_the_method": {"known_error": "On compounds with a large volume per atom in our tests, it missed measured formation enthalpies by 0.06 eV per atom and volumes by 1.7% on average. Its competing phases and elements may have used any of our builds. Put on one zero, their energies agreed within 0.13 meV per atom in nine of ten, but about one magnetic run in fifty ended in another state."}}, "run_times": {"relaxation_and_ground_state": ["Our DFT code, r²SCAN+rVV10 single point, 6 runs: from 7 s (9 atoms, 4×4×4 k-mesh, light settings) to 24 s (18 atoms, 32 k-points, spin-polarised, light settings) on 4 vCPUs (Intel Xeon), summing to 95 s.", "Our DFT code, r²SCAN+rVV10 relaxation (9 atoms, 4×4×4 k-mesh, spin-polarised, 5 steps): 22 s on 4 vCPUs (Intel Xeon).", "Our DFT code, r²SCAN+rVV10 relaxation, 2 runs (spin-polarised): 8 s (9 atoms, 6×6×6 k-mesh, 2 steps) and 26 s (18 atoms, 108 k-points, 4 steps) on 16 vCPUs (Intel Xeon).", "Our DFT code, r²SCAN+rVV10 single point with band energies, 3 runs (18 atoms, spin-polarised): from 8 s (18 k-points, bands at 12 k-points) to 31 s (108 k-points, bands at 35 k-points) on 16 vCPUs (Intel Xeon), summing to 58 s.", "Our DFT code, r²SCAN+rVV10+SOC single point with band energies (18 atoms, 18 k-points, bands at 12 k-points): 28 s on 16 vCPUs (Intel Xeon).", "Together these used 40 vCPU-minutes."]}}